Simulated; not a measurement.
{"formula": "Ag2WO4", "space_group": "Pnnm", "property": "band gap under pressure", "method": {"name": "r²SCAN, from cells of slightly less and more volume with the shape and atoms relaxed, at 0 K", "program": "dft", "known_error": "In our tests of r²SCAN on nine mostly stiff crystals without moments, the gap's dE/d ln V was on average 1.0 eV from the measured one and its dE/dP 7 meV per GPa, though a soft crystal's error per GPa can be many times that."}, "notes": ["The slopes leave out spin–orbit coupling, which can change them.", "The remaining notes are on the crystal's structure and ground state.", "r²SCAN puts Cu's and Ag's filled d levels too high, so such a compound's gap is typically 0.8 to 1.5 eV too narrow, and can close."], "caution": "Some of these results are doubtful; see the notes after them.", "values": {"gap_slope_with_pressure_meV_per_GPa": -159, "gap_slope_with_log_volume_eV": 8.62, "least_direct_gap_slope_with_log_volume_eV": 8.15, "hydrostatic_bulk_modulus_GPa": 54.3}, "structure": {"cell": {"a": 6.169, "b": 10.135, "c": 12.126}, "sites": [["Ag", "2a", 0, 0, 0], ["Ag", "2c", 0, 0.5, 0], ["Ag", "4e", 0, 0, 0.2818], ["Ag", "8h", 0.0118, 0.2456, 0.1489], ["W", "4f", 0, 0.5, 0.3558], ["W", "4g", 0.4858, 0.7262, 0], ["O", "4g", 0.296, 0.3896, 0], ["O", "4g", 0.3391, 0.916, 0], ["O", "8h", 0.1655, 0.6535, 0.3896], ["O", "8h", 0.1857, 0.4227, 0.2637], ["O", "8h", 0.1822, 0.1748, 0.3867]], "relaxed_in": "r²SCAN", "starting_structure": "a calculated one from the Materials Cloud three-dimensional crystals database, as copied in the data set Massive Atomic Diversity"}, "ground_state": {"method": "r²SCAN", "program": "dft", "energy_above_hull_meV_per_atom": 0, "band_gap_eV": 1.87, "band_gap_with_spin_orbit_eV": 1.81, "magnetic_order": "none"}, "notes_on_the_results": {"notes": ["With 2% less and more volume (steps of 0.02 in ln V), and the shape and atoms relaxed, the pressure changes by +1.17 and −1.00 GPa, which is a bulk modulus of 54.3 GPa. Each 1% of volume changes a by −0.19%, b by 0.20% and c by 0.99%.", "The r²SCAN gap changes by −172 meV when squeezed and by +172 meV when stretched, so dE/d ln V is 8.62 eV and dE/dP is −158.7 meV per GPa.", "The least direct gap changes by −166 meV when squeezed and by +160 meV when stretched, so its dE/d ln V is 8.15 eV and its dE/dP is −150.1 meV per GPa.", "Its elastic constants didn't settle whether the structure is mechanically stable, and these results are for it with its symmetry kept."]}, "run_times": {"this_property": ["r²SCAN relaxation in a fixed cell, 8 runs (56 atoms, 48 k-points): from 63 s (4 steps) to 2.0 min (7 steps) on 16 vCPUs (Intel Xeon), summing to 12 min.", "r²SCAN single point with band energies, 3 runs (56 atoms, 12 k-points): from 54 s (bands at 70 k-points) to 83 s (bands at 71 k-points) on 16 vCPUs (Intel Xeon), summing to 3.5 min.", "Together these used 4.2 vCPU-hours."]}}